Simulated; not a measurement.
{"material": "amorphous Si₈₆Y₁₄ oxide", "family": "silicate glasses and oxynitrides", "design": {"base": "Si", "second": "Y", "second_percent": 14, "third": null, "third_percent": 0, "fourth": null, "fourth_percent": 0, "nitrogen": 0}, "nominal_atomic_percent": {"O": 65.87, "Si": 29.35, "Y": 4.78}, "method": "One cell of this glass, which learned potentials quenched from the melt and DFT then relaxed. One cell's values scatter about the glass's. Springs kept the hot anions from pairing. So fast a quench leaves more disorder than a real glass has, and the composition may really crystallise or unmix. VASP then calculated the cells in r²SCAN+rVV10 at one k-point, without spin. A cell counts as relaxed if no force is over 0.15 eV/Å. A learned potential proposes how the ions follow a strain or a field, and directions in which it slides are pinned. That can leave one cell's modulus a fifth too high. The moduli are Voigt's averages, an upper bound. Neighbours are counted within 1.32 times the cation's usual distance to its three nearest anions, and their means are over the cations. The mean bond length averages each kind of bond's median. The formation energy is from the elements' crystals and molecules, whose runs had their own cutoff and k-meshes, with no correction. The electrons' responses are plain r²SCAN's. The spectrum is of independent electrons on a finer mesh, with the empty bands raised by HSE06's shift. Tauc's line is fitted where α is 30,000 to 200,000 per cm, and no gap is given where it ends well below the cells' lowest transitions. The index is at 633 nm, from ε∞ in a finite field, with that spectrum's dispersion.", "check_against_measurements": {"summary": "Against measurements on dense films and bulk glasses of oxides and oxynitrides, this method's mean error, and its root-mean-square error in a change, were: density 1% low and 5% (45 cases); Young's modulus 18% low and 21% (29 cases); index 1% high and 3% (34 cases); dielectric constant κ 3% low and 37% (76 cases); Tauc gap 13% low and 23% (31 cases, and 1 with no value). Over amorphous materials of all sorts, they were 1% high and 2% for 50 bond lengths, and 1% high and 13% for 53 coordination numbers. No formation energy or thermal conductivity was compared.", "properties": {"density": {"bar": "met", "least_change_taken_as_resolved": "12%"}, "Young's modulus": {"bar": "missed, with an error in a change of 21% (23% among films), against a bar of 11% and 64% for predicting no change", "least_change_taken_as_resolved": "26%"}, "refractive index": {"bar": "missed, with an error in a change of 4.1% among films, against a bar of 3.5% and 19% for predicting no change", "least_change_taken_as_resolved": "7%"}, "dielectric constant κ": {"bar": "missed, with an error in a change of 37% (45% among films), against a bar of 15% and 90% for predicting no change", "least_change_taken_as_resolved": "57%"}, "Tauc gap": {"bar": "missed, with an error in a change of 23%, against a bar of 9% and 39% for predicting no change", "least_change_taken_as_resolved": "26%"}, "mean bond length": {"bar": "missed, with an error in a change of 2.7% among films, against a bar of 2% and 22% for predicting no change", "least_change_taken_as_resolved": "4%"}, "mean coordination number": {"bar": "missed, with an error in a change of 13% (15% among films), against a bar of 10% and 69% for predicting no change", "least_change_taken_as_resolved": "17%"}}}, "atoms_in_the_cell": {"O": 67, "Si": 29, "Y": 6}, "density_g_per_cm3": 2.816, "mean_coordination": 4.257, "mean_bond_length_angstrom": 1.757, "formation_energy_ev_per_atom": -3.099, "failures": ["It gave no elastic constants. They came out unstable, which this method's noise can cause."], "structure_from_the_learned_potential": {"cubic_cell_side_angstrom": 11.296, "positions_angstrom": {"O": [[5.558, 8.98, 8.513], [0.62, 2.855, 5.376], [3.052, 2.949, 4.521], [0.383, 6.777, 8.661], [1.283, 4.653, 3.502], [6.249, 8.939, 5.213], [1.083, 3.168, 0.401], [11.11, 4.562, 7.636], [3.556, 10.24, 9.642], [10.459, 8.75, 7.381], [8.526, 5.052, 1.049], [1.716, 4.722, 9.512], [0.769, 0.285, 6.091], [1.142, 2.122, 2.857], [8.899, 3.139, 7.779], [7.564, 4.553, 9.781], [8.735, 10.41, 10.89], [10.968, 0.988, 0.963], [10.168, 8.258, 9.997], [5.312, 3.652, 10.849], [7.583, 3.455, 5.73], [6.107, 3.023, 8.394], [10.677, 9.498, 0.958], [7.966, 9.167, 7.141], [3.941, 7.352, 6.932], [9.891, 5.967, 3.175], [8.303, 7.173, 5.282], [1.572, 8.711, 4.893], [8.042, 4.223, 3.398], [5.884, 10.558, 10.665], [10.232, 3.405, 9.941], [10.294, 3.416, 2.116], [9.692, 1.683, 5.749], [6.044, 6.681, 0.622], [9.07, 6.522, 8.411], [8.54, 7.809, 0.488], [5.53, 3.532, 4.129], [7.243, 1.194, 6.864], [3.999, 10.262, 6.243], [5.309, 0.426, 8.382], [5.62, 11.252, 4.35], [9.729, 8.521, 3.555], [7.472, 1.943, 10.391], [4.331, 4.802, 6.026], [6.155, 0.287, 1.814], [4.804, 2.196, 6.349], [6.413, 7.089, 7.048], [3.113, 6.653, 4.562], [6.513, 9.094, 1.496], [2.051, 5.593, 6.91], [0.071, 5.599, 0.301], [9.452, 11.167, 8.121], [2.54, 5.391, 0.664], [3.715, 7.557, 9.497], [1.61, 9.049, 8.577], [2.135, 8.671, 11.233], [1.589, 10.562, 1.751], [4.095, 9.126, 3.908], [9.609, 10.308, 5.524], [5.441, 5.993, 8.858], [2.375, 8.092, 2.416], [7.535, 7.122, 2.814], [7.405, 1.734, 3.667], [4.073, 9.968, 1.226], [8.059, 10.561, 3.405], [11.251, 2.012, 7.856], [10.664, 10.922, 3.185]], "Si": [[5.807, 1.669, 7.513], [9.468, 9.06, 11.222], [8.407, 2.247, 6.5], [6.604, 3.23, 10.028], [4.968, 9.929, 5.037], [1.514, 3.173, 4.07], [4.987, 7.444, 8.225], [10.295, 7.609, 8.51], [9.372, 9.963, 7.092], [5.642, 10.315, 0.94], [2.596, 9.373, 1.314], [9.21, 4.609, 2.379], [8.844, 7.179, 3.733], [7.102, 7.61, 1.324], [7.095, 3.222, 4.165], [6.8, 0.276, 3.301], [0.214, 2.46, 1.575], [7.244, 8.129, 6.154], [5.116, 10.367, 9.252], [2.696, 8.845, 9.693], [4.393, 3.345, 5.278], [1.069, 5.428, 8.162], [9.506, 10.098, 3.952], [11.288, 10.807, 1.707], [1.344, 4.677, 11.119], [3.359, 6.108, 6.094], [11.286, 1.63, 6.234], [10.439, 3.309, 8.371], [2.802, 8.196, 4.056]], "Y": [[1.899, 9.902, 6.651], [7.232, 5.176, 7.758], [4.564, 5.649, 10.862], [9.247, 0.939, 10.005], [9.354, 5.563, 10.544], [1.01, 6.232, 2.231]]}}, "structure_relaxed_by_dft": {"cubic_cell_side_angstrom": 11.258, "positions_angstrom": {"O": [[5.529, 8.93, 8.456], [0.637, 2.864, 5.361], [3.053, 2.922, 4.46], [0.345, 6.734, 8.696], [1.267, 4.627, 3.456], [6.333, 8.978, 5.204], [1.082, 3.142, 0.399], [11.016, 4.546, 7.626], [3.524, 10.19, 9.574], [10.443, 8.719, 7.335], [8.467, 5.019, 1.051], [1.698, 4.682, 9.469], [0.759, 0.269, 6.025], [1.125, 2.088, 2.846], [8.863, 3.057, 7.796], [7.529, 4.524, 9.741], [8.679, 10.392, 10.938], [10.911, 0.973, 0.959], [10.108, 8.296, 9.95], [5.27, 3.63, 10.817], [7.551, 3.437, 5.749], [6.087, 2.992, 8.358], [10.649, 9.446, 0.99], [7.959, 9.09, 7.21], [3.895, 7.329, 6.884], [9.887, 5.978, 3.137], [8.311, 7.133, 5.295], [1.621, 8.728, 4.884], [8.063, 4.275, 3.463], [5.872, 10.482, 10.601], [10.207, 3.352, 9.936], [10.243, 3.39, 2.109], [9.667, 1.688, 5.716], [6.014, 6.676, 0.623], [9.015, 6.516, 8.391], [8.525, 7.763, 0.511], [5.526, 3.578, 4.119], [7.203, 1.15, 6.811], [4.043, 10.248, 6.21], [5.272, 0.421, 8.352], [5.612, 11.237, 4.282], [9.686, 8.519, 3.555], [7.426, 1.922, 10.383], [4.27, 4.771, 6.02], [6.143, 0.329, 1.754], [4.779, 2.176, 6.303], [6.358, 7.046, 6.984], [3.063, 6.607, 4.517], [6.51, 9.079, 1.516], [1.979, 5.594, 6.867], [0.057, 5.566, 0.306], [9.431, 11.139, 8.119], [2.527, 5.379, 0.655], [3.688, 7.513, 9.446], [1.571, 8.989, 8.533], [2.12, 8.637, 11.191], [1.598, 10.549, 1.732], [4.171, 9.029, 3.904], [9.489, 10.294, 5.521], [5.413, 5.951, 8.813], [2.382, 8.091, 2.408], [7.504, 7.098, 2.837], [7.389, 1.781, 3.623], [4.076, 9.937, 1.213], [8.059, 10.584, 3.328], [11.253, 2.0, 7.817], [10.663, 10.897, 3.21]], "Si": [[5.776, 1.648, 7.47], [9.427, 9.036, 11.217], [8.376, 2.206, 6.491], [6.563, 3.205, 9.996], [5.013, 9.909, 5.003], [1.51, 3.155, 4.035], [4.956, 7.399, 8.17], [10.247, 7.602, 8.489], [9.341, 9.93, 7.093], [5.645, 10.286, 0.92], [2.597, 9.354, 1.298], [9.187, 4.609, 2.376], [8.83, 7.162, 3.737], [7.082, 7.586, 1.342], [7.089, 3.253, 4.166], [6.792, 0.323, 3.239], [0.202, 2.441, 1.567], [7.252, 8.097, 6.16], [5.09, 10.312, 9.198], [2.663, 8.793, 9.645], [4.373, 3.335, 5.243], [1.029, 5.404, 8.14], [9.465, 10.095, 3.943], [11.255, 10.771, 1.72], [1.332, 4.648, 11.079], [3.301, 6.079, 6.058], [0.002, 1.626, 6.196], [10.407, 3.26, 8.362], [2.83, 8.173, 4.04]], "Y": [[1.942, 9.908, 6.642], [7.219, 5.151, 7.717], [4.543, 5.624, 10.836], [9.211, 0.939, 10.023], [9.309, 5.525, 10.507], [1.018, 6.232, 2.22]]}}, "run_times": ["melt and quench on the learned potential PET-MAD-S 1.6 (with VASP's single points, to correct its pressure), 6 runs (97 to 102 atoms): 2,864 to 11,192 s each on 4 vCPUs (AMD EPYC, Intel Xeon).", "r²SCAN+rVV10 relaxation in VASP, 6 runs (97 to 102 atoms): 218 to 645 s each on 16 vCPUs (AMD EPYC, Intel Xeon).", "r²SCAN response to a field in VASP, 4 runs (97 to 102 atoms): 1,168 to 2,360 s each on 16 vCPUs (AMD EPYC).", "r²SCAN+rVV10 force constants in VASP, 4 runs (97 to 102 atoms): 379 to 836 s each on 16 vCPUs (AMD EPYC, Intel Xeon).", "r²SCAN+rVV10 elastic constants in VASP, 4 runs (97 to 102 atoms): 851 to 1,527 s each on 16 vCPUs (AMD EPYC).", "HSE06 levels in VASP, 4 runs (97 to 102 atoms): 169 to 250 s each on 16 vCPUs (AMD EPYC).", "r²SCAN optical spectrum in VASP, 4 runs (97 to 102 atoms): 619 to 1,122 s each on 16 vCPUs (AMD EPYC).", "r²SCAN+rVV10 elastic constants in VASP, with no result, 2 runs: 650 to 735 s each on 16 vCPUs (Intel Xeon)."]}